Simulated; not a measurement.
{"formula": "PrMg2Ni9", "space_group": "R-3m", "property": "electron–phonon coupling and superconductivity", "method": {"name": "An attempt at harmonic phonons and their coupling to the electrons by linear response in r²SCAN, without spin–orbit coupling, and then at the isotropic Eliashberg equations, with an assumed μ* of 0.13, the conventional value (arXiv:cond-mat/9604124), which we take at the phonons' root mean square energy", "program": "our DFT code", "known_error": "In our tests on 39 superconductors it gave 0.3 to 5.5 times the measured transition temperature, and typically 1.3 times, on 20 its λ was typically 1.5 times the value inferred from experiment, and a few metals that hardly superconduct, or don't, got transitions of up to 12 K, but no crystal in those tests has 4f moments."}, "notes": ["The 4f moments of Pr, which would break the pairs and could remove any transition, are left out.", "The remaining notes are on the crystal's structure and ground state.", "Pr is calculated as trivalent, with its 4f electrons held in the core, so their moment and levels are left out. Its PAW file is pslibrary's, regenerated with an added f projector that was set by agreement with VASP."], "caution": "Some of these results are doubtful; see the notes after them.", "values": {"electron_phonon_coupling_lambda": null, "superconducting_temperature_without_4f_moments_K": null}, "structure": {"cell": {"a": 4.863, "c": 23.447}, "sites": [["Pr", "3a", 0, 0, 0], ["Mg", "6c", 0, 0, 0.1448], ["Ni", "3b", 0, 0, 0.5], ["Ni", "6c", 0, 0, 0.3337], ["Ni", "18h", 0.1653, 0.8347, 0.2483]], "relaxed_in": "r²SCAN", "starting_structure": "a calculated one from the Materials Project"}, "ground_state": {"method": "r²SCAN", "program": "our DFT code", "energy_above_hull_meV_per_atom": 4, "magnetic_order_without_4f_moments": "ferromagnetic"}, "notes_on_the_results": {"notes": ["No value is given. The ground state has moments, which a run in PBEsol didn't keep, and this calculation is of the crystal without them.", "The run's numbers follow all the same. They may be far off.", "Our DFT code relaxed the crystal again in r²SCAN, where its volume is 0.6% smaller. Linear response gave its harmonic phonons and their coupling to the electrons, on a mesh that stands for a supercell 14 Å wide. The electrons' smearing of 0.4 eV, with which the phonons were calculated, can hide a weak charge-density wave. For the sums over the Fermi surface, the phonons and their coupling were interpolated onto a much denser mesh.", "Coupling: λ = 0.24, with 1.08 states per eV per atom at r²SCAN's Fermi level. The phonons that couple have a logarithmic mean of 18.4 meV and a root mean square of 21.0 meV, so λ⟨ω²⟩ = 107 meV². That product goes inversely as the mass of the atoms that move, so it weighs light atoms most, and compares the strength of scattering only between crystals of like masses. The highest phonon is 41.8 meV.", "Phonons under 18.7 meV give half of λ. By wavevector, the 47% of the zone that couples most strongly gives half. The three lowest of the 36 branches give 16%. By the atoms that move, Pr gives 0.03, Mg gives 0.02 and Ni gives 0.19.", "Transition: the isotropic Eliashberg equations give none down to 0.1 K with an assumed repulsion of μ* = 0.13, or even 0.10.", "The coupling makes the electrons 1 + λ = 1.24 times as heavy, and with that their heat capacity over the temperature is γ = 38.03 mJ/(mol K²) per formula unit. The bands alone give a plasma energy of E = 3.1 eV and a Fermi speed of v = 0.21 × 10⁶ m/s, in the mean over directions. With no isotropic transition, no gap, penetration depth or coherence length is given.", "With an eighth of the points on the mesh for the Fermi surface, λ comes out 3% lower. The full mesh's density of states is within 3% of the converged one. The phonons' own mesh wasn't refined. At q = (0, 0, 1.5) and q = (0.5, 0, 0.5) in the reciprocal axes of the cell that is given, where a distortion would double the primitive cell, the phonons are merely interpolated, so an instability there could be missed.", "The remaining notes are on the crystal's structure and ground state.", "DFT often gives a metal weak moments, outside its 4f shells, that the real one lacks, so this one's may not be real. In the real crystal, ordered 4f spins can induce such weak moments, and set their order."]}, "run_times": {"this_property": ["Our DFT code, r²SCAN single point, 2 runs (12 atoms): 10 s (64 k-points) and 27 s (500 k-points) on 4 vCPUs (Intel Xeon).", "Our DFT code, r²SCAN relaxation (12 atoms, 256 k-points, 5 steps): 13 s on 16 vCPUs (Intel Xeon).", "Our DFT code, r²SCAN DFPT electron–phonon coupling with its ground state, Boltzmann resistivity and Eliashberg equations (12 atoms, 128 k-points, 16-point q-mesh, 3,456-point fine k- and q-mesh): 36 min on 60 vCPUs (Intel Xeon).", "Together these used 37 vCPU-hours."]}}